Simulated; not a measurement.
{"formula": "Cu(BF4)F", "space_group": "P4/n", "property": "electric field gradients and quadrupole couplings", "method": {"name": "r²SCAN+U (U = 3 eV on Cu)", "program": "dft", "known_error": "In our tests on 74 crystals, none a known magnet or with a U, 83 quadrupole couplings lay typically 10% from the measured ones, but small ones can be far off, and in four salts with nearly degenerate d orbitals Fe's Mössbauer splittings were mostly 1.6 to 3 times too large."}, "notes": ["The gradients are for atoms at rest. Vzz is the tensor's principal value of largest size. A coupling is the size of eQVzz/h, for the isotope's tabulated quadrupole moment Q (Stone, IAEA, INDC(NDS)-0833, 2021). A site's number counts its element's sites in the structure's order.", "The gradients are those of the magnetic state, whose order, uneven filling of the orbitals or slight distortion can give a site a gradient or an asymmetry that the structure's symmetry forbids. Where it makes a site's atoms differ, the largest is given. An NQR line leaves out the hyperfine field of that order, which would split it.", "The remaining notes are on the crystal's structure and ground state.", "In our tests on five chlorides and bromides, the gap in r²SCAN with a U was up to 1.5 eV too narrow. We have tested no fluoride, whose gap may be several eV too narrow.", "r²SCAN+U can choose the wrong magnetic order, or give one to a crystal that really has none."], "caution": "The crystal's structure or ground state is in some doubt; see the notes after the results.", "values": {"sites": {"Cu": {"Vzz_1e21_V_per_m2": 27.0, "asymmetry": 0.0, "Vzz_axis": "along c (towards a neighbouring F)", "isotope": "63Cu", "quadrupole_coupling_size_MHz": 144, "highest_NQR_line_MHz": 71.8}, "B": {"Vzz_1e21_V_per_m2": 0.138, "asymmetry": 0.0, "isotope": "11B", "quadrupole_coupling_size_MHz": 0.135, "highest_NQR_line_MHz": 0.068}, "F1": {"Vzz_1e21_V_per_m2": 18.3, "asymmetry": 0.0}, "F2": {"Vzz_1e21_V_per_m2": 16.1, "asymmetry": 0.19}}}, "structure": {"origin_choice": 2, "cell": {"a": 6.358, "c": 3.749}, "sites": [["Cu", "2c", 0.25, 0.25, 0.1995], ["B", "2a", 0.25, 0.75, 0], ["F", "2c", 0.25, 0.25, 0.6999], ["F", "8g", 0.0782, 0.69, 0.7889]], "relaxed_in": "r²SCAN+U (U = 3 eV on Cu)", "starting_structure": "a guess, made by putting other elements into another crystal's structure, and relaxing or resizing it with learned potentials"}, "ground_state": {"method": "r²SCAN+U", "program": "dft", "energy_above_hull_meV_per_atom": 11, "magnetic_order": "antiferromagnetic"}, "notes_on_the_results": {"notes": ["By Löwdin's projections, Cu's d orbitals hold 9.12 electrons, and dxy + dx²−y² − (dxz + dyz)/2 − dz² is +0.84, with z along the axis of Vzz. These counts move charge from anions to cations, so they compare only between sites with like neighbours, and to about 0.03 electron. A positive imbalance makes Vzz more positive, but uneven p orbitals, which aren't counted, often outweigh it.", "The remaining notes are on the crystal's structure and ground state.", "The crystal lies 11 meV per atom above another structure of this formula, one from Alexandria in space group C2/c.", "The electrons with a U may settle in several states, and this is the lowest that a search found in this cell."]}, "run_times": {"this_property": ["r²SCAN+U single point with electric field gradients (28 atoms, 5×5×5 k-mesh, spin-polarised): 28 s on 16 vCPUs (Intel Xeon).", "r²SCAN+U single point (28 atoms, 5×5×5 k-mesh, spin-polarised): 18 s on 16 vCPUs (AMD EPYC).", "Together these used 12 vCPU-minutes."]}}